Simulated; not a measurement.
{"formula": "W2Rh3Ir3", "space_group": "Amm2", "property": "Mössbauer parameters", "of": {"nucleus": "193Ir"}, "method": {"name": "r²SCAN", "program": "dft", "known_error": "These runs use's own PAW data, which differ from the ground state's."}, "notes": ["Spin–orbit coupling is left out, which can move the gradients at and beside W and Ir. In our tests it moved some heavy elements' by next to nothing, and Bi's in Bi₂Se₃ by over half.", "Where the asymmetry is near 1, the signs and Vzz's axis say little."], "values": {"sites": {"Ir1": {"isomer_shift_mm_per_s": 0.71, "quadrupole_splitting_mm_per_s": -1.19, "Vzz_1e21_V_per_m2": -7.72, "asymmetry": 0.05, "Vzz_axis": "along a"}, "Ir2": {"isomer_shift_mm_per_s": 0.69, "quadrupole_splitting_mm_per_s": -1.01, "Vzz_1e21_V_per_m2": -5.91, "asymmetry": 0.84, "Vzz_axis": "along a"}}, "mean_isomer_shift_mm_per_s": 0.69}, "structure": {"cell": {"a": 4.371, "b": 5.487, "c": 9.501}, "sites": [["W", "2a", 0, 0, 0], ["W", "2b", 0.5, 0, 0.333], ["Rh", "2a", 0, 0, 0.4981], ["Rh", "4e", 0.5, 0.2493, 0.0816], ["Ir", "2b", 0.5, 0, 0.8312], ["Ir", "4d", 0, 0.2489, 0.7484]], "relaxed_in": "r²SCAN", "starting_structure": "a calculated one from the Open Quantum Materials Database"}, "ground_state": {"method": "r²SCAN", "program": "dft", "energy_above_hull_meV_per_atom": 0, "magnetic_order": "none"}, "notes_on_the_results": {"notes": ["The parameters are for atoms at rest. Velocities are for the γ ray of 73 keV. The splitting has the sign of eQVzz, for the ground level's tabulated quadrupole moment Q of +751 mb (Stone, IAEA, INDC(NDS)-0833, 2021). A site's number counts its element's sites in the structure's order.", "By Löwdin's projections in the DFT code, Ir1's d orbitals hold 7.85 electrons, and dxy + dx²−y² − (dxz + dyz)/2 − dz² is +0.06, with z along the axis of Vzz; Ir2's d orbitals hold 7.86 electrons, and dxy + dx²−y² − (dxz + dyz)/2 − dz² is +0.03, with z along the axis of Vzz. These counts move charge from anions to cations, so they compare only between sites with like neighbours, and to about 0.03 electron. A positive imbalance makes Vzz more positive, but uneven p orbitals, which aren't counted, often outweigh it.", "The isomer shift is against Ir metal, from the density at the nucleus by a straight line that is fitted to the measured shifts of 7 sites. So few sites make the known error itself unsure, and five of them are complex ions, which we calculated in salts of our own choice."]}, "run_times": {"this_property": ["r²SCAN single point with electric field gradients (8 atoms, 3,744 k-points): 2.9 min on 4 vCPUs (Intel Xeon).", "r²SCAN single point with electric field gradients on a coarser k-mesh as a check (8 atoms, 1,728 k-points): 2.0 min on 4 vCPUs (Intel Xeon).", "r²SCAN single point (8 atoms, 768 k-points): 43 s on 4 vCPUs (AMD EPYC).", "Together these used 23 vCPU-minutes."]}}